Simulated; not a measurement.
{"formula": "Y6AsO12", "space_group": "R-3", "property": "surface energy and work function", "of": {"face": "(2 1 -3 4)", "termination": "Y6AsO12, with Y6AsO12 at 1.86 Å beneath it as cut"}, "method": {"name": "r²SCAN on a slab", "program": "dft", "known_error": "In our r²SCAN tests on four faces of Fe and Ni, work functions were 0.25 to 1.0 eV too low, and Fe's mean surface energy matched measurement; other magnets' are untested."}, "notes": ["The slab was started in the crystal's magnetic order, and no other was tried at the face.", "The surface stress is rough: in our test on one face of a metal, it went from 0.8 to 1.9 N/m with the mesh and the thickness.", "The cut breaks 16.5 Y–O (2.18 to 2.50 Å) and 1.5 As–O (1.88 Å) bonds per nm², for the two new faces together.", "The slab is bare and stoichiometric. A learned potential (PET-OMat) chose its cut and starting positions, from which r²SCAN relaxed it. A reconstruction may have been missed, and no other thickness was tried.", "The remaining notes are on the crystal's structure and ground state.", "r²SCAN can give a metal moments that are too large, or that the real one lacks, and can choose the wrong order."], "caution": "The crystal's structure or ground state is in some doubt; see the notes after the results.", "values": {"surface_energy_J_per_m2": 1.09, "work_function_eV": 5.43, "tensile_surface_stress_averaged_over_directions_N_per_m": 0.6, "outer_atoms_move_out_from_slab_middle_A": {"O": {"least": -0.15, "greatest": 0.2}, "Y": {"least": -0.24, "greatest": -0.03}, "As": -0.41}}, "structure": {"cell": {"a": 9.659, "c": 9.238}, "sites": [["Y", "18f", 0.0516, 0.2609, 0.6517], ["As", "3a", 0, 0, 0], ["O", "18f", 0.0375, 0.2261, 0.4033], ["O", "18f", 0.0438, 0.1821, 0.8922]], "relaxed_in": "r²SCAN", "starting_structure": "a calculated one from the Alexandria database", "slab": {"atoms": 114, "thickness_A": 11.2, "surface_cell": {"a": 6.37, "b": 21.03, "gamma": 95.2}}}, "ground_state": {"method": "r²SCAN", "program": "dft", "energy_above_hull_meV_per_atom": 69, "magnetic_order": "ferromagnetic"}, "notes_on_the_results": {"notes": ["The remaining notes are on the crystal's structure and ground state.", "The ground state's Fermi level lies about 0.1 eV below a gap of about 4.1 eV, with 1 hole between them for every 19 atoms. The crystal's carriers and moments are those of holes in its anions' p bands. A functional without exact exchange spreads such holes too far, and so can a hybrid on the same symmetric structure. A real crystal would probably trap them, on single anions or in bonds between two, and not be a magnetic metal."]}, "run_times": {"this_property": ["The learned potential PET-OMat, first guess at the structure, which DFT may not use (19 atoms): 7 s on 4 vCPUs (AMD EPYC).", "The learned potential PET-OMat, screening and relaxations of candidate slabs, 5 runs: from 8 s (at most 96 atoms) to 6.2 min (at most 96 atoms, 13 faces) on 16 vCPUs (AMD EPYC), summing to 12 min.", "r²SCAN relaxation in a fixed cell, 3 runs (spin-polarised, cell with vacuum): from 2.4 min (76 atoms, 18 k-points, 8 steps) to 15 min (114 atoms, 12 k-points, 18 steps) on 16 vCPUs (AMD EPYC), summing to 23 min.", "r²SCAN single point, 6 runs (spin-polarised): from 88 s (19 atoms, 945 k-points) to 7.5 min (114 atoms, 27 k-points, cell with vacuum) on 16 vCPUs, summing to 23 min.", "r²SCAN single point with band energies (76 atoms, 45 k-points, bands at 17 k-points, spin-polarised, cell with vacuum): 3.6 min on 16 vCPUs (AMD EPYC).", "Together these used 17 vCPU-hours.", "These runs were for 3 cuts of its faces together."]}}